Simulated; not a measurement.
{"formula": "Y2CoSn2", "space_group": "C2/m", "property": "Bader charges", "method": {"name": "r²SCAN, with Bader's analysis of the density", "program": "our DFT code", "known_error": "In our tests on over 100 crystals, our DFT code's and VASP's mean charges of an element differed by 0.01 e in the median, and by about 0.3 e at most, in perchlorates, where our DFT code's match a calculation with all the electrons."}, "notes": ["Sites are numbered by element in the order of the structure's list, and are given only where an element's atoms differ by 0.05 e or more.", "A Bader charge is not an oxidation state: in a salt it's usually smaller, and in an alloy it also counts how the atoms share the space.", "Our own script averages the atoms' charges, and gives any maximum of the density on a bond between two like atoms of a non-metal or metalloid to those atoms.", "Electrons between the atoms, as in an electride, count as an atom's unless the density has a maximum there.", "The values leave out spin–orbit coupling.", "The remaining notes are on the crystal's structure and ground state.", "r²SCAN puts the magnetic metals Cr, Fe and Co too low in energy beside many of their compounds, so one that has been made can seem unstable, most of all where that element is among its competing phases.", "r²SCAN can give a metal moments that are too large, or that the real one lacks, and can choose the wrong order."], "structure": {"cell": {"a": 10.976, "b": 4.382, "c": 10.911, "beta": 116.53}, "sites": [["Y", "4i", 0.0002, 0, 0.1691], ["Y", "4i", 0.1879, 0, 0.6222], ["Co", "4i", 0.2804, 0, 0.1708], ["Sn", "4i", 0.3377, 0, 0.9436], ["Sn", "4i", 0.4747, 0, 0.6195]], "relaxed_in": "r²SCAN", "starting_structure": "a calculated one from the Open Quantum Materials Database"}, "values": {"mean_charges_e": {"Y": 1.58, "Co": -0.84, "Sn": -1.16}, "charges_of_unlike_sites_e": {"Sn1": -0.84, "Sn2": -1.48}, "mean_basin_volumes_Å3": {"Y": 17.3, "Co": 20.1, "Sn": 31.4}}, "ground_state": {"method": "r²SCAN", "program": "our DFT code", "energy_above_hull_meV_per_atom": 62, "magnetic_order": "antiferromagnetic"}, "run_times": {"this_property": ["Our DFT code, r²SCAN single point with Bader charges (20 atoms, 200 k-points, spin-polarised): 4.5 min on 16 vCPUs (AMD EPYC)."]}}